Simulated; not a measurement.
{"formula": "Eu4AsSe3", "space_group": "I4/mmm", "property": "band gap", "method": {"name": "HSE06, without phonons or spin–orbit coupling", "program": "dft", "known_error": "In our tests HSE06 and r²SCAN disagreed on which magnets are half-metals, as on Co₂MnSi and Co₂FeSi, and we have no test of one spin's gap against measurement."}, "notes": ["HSE06 exaggerates a metal's splitting of the spins, and can make a half-metal of one that really has no such gap, or no moments.", "The calculation keeps the crystal's symmetry, so it could miss a gap that needs orbitals or charges to order, or atoms to pair.", "The remaining notes are on the crystal's structure and ground state.", "r²SCAN can make the volume of a compound of divalent Eu 5% too small."], "caution": "The crystal's structure or ground state is in some doubt; see the notes after the results.", "structure": {"cell": {"a": 6.061, "c": 12.13}, "sites": [["Eu", "4c", 0, 0.5, 0], ["Eu", "4e", 0, 0, 0.2464], ["As", "2a", 0, 0, 0], ["Se", "2b", 0, 0, 0.5], ["Se", "4d", 0, 0.5, 0.25]], "relaxed_in": "r²SCAN+rVV10", "starting_structure": "a calculated one from the Alexandria database"}, "values": {"band_gap_eV": 0.0, "gap_of_one_spin_eV": 1.77}, "ground_state": {"method": "r²SCAN+rVV10", "program": "dft", "energy_above_hull_meV_per_atom": 0, "band_gap_eV": 0.0, "magnetic_order": "ferromagnetic"}, "notes_on_the_results": {"notes": ["It is a half-metal in HSE06: the minority spin has a gap of 1.77 eV, with the Fermi level about 0.4 eV above the gap's lower edge.", "In r²SCAN+rVV10 it is a half-metal too.", "The remaining notes are on the crystal's structure and ground state.", "r²SCAN puts europium's filled 4f states too high, which often closes a gap, and then makes its magnetic order unreliable. In that functional the crystal's electrons nearly fill whole bands, so the real one may well be a semiconductor.", "r²SCAN+rVV10 can choose the wrong magnetic order in a metal."]}, "run_times": {"this_property": ["HSE06 single point with band energies, 2 runs (8 atoms, 75 k-points, bands at 6 k-points, spin-polarised): 72 s to 1.9 min each on 16 vCPUs (Intel Xeon).", "PBEsol+U single point, 2 runs (8 atoms, 16 k-points, spin-polarised): 9 s each on 4 vCPUs (Intel Xeon).", "PBEsol+U search for the lowest filling of the orbitals (8 atoms, 16 k-points, spin-polarised, light settings): 26 s on 4 vCPUs (Intel Xeon).", "Together these used 53 vCPU-minutes."]}}